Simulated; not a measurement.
{"material": "GaN with B on 4.17% of the cation sites, as a (0001) film at +1% biaxial strain", "series": ["GaN with 2 B on cation sites, in a cell of 48 formula units, as a film: the strain changes", "GaN with n B on cation sites, in a cell of 48 formula units, as a film at +1% strain: the number n changes"], "method": "Plane-wave PAW DFT in our DFT code, with static nuclei, in a neutral periodic cell of 48 formula units, Ga46B2N48. Structures were searched with the learned potential PET-MAD, which also proposed the steps, and relaxed on r²SCAN+rVV10's forces at the k-point (¼, ¼, ¼). Values in r²SCAN, PBEsol and LDA are each relaxed again in that functional, on its own lattice, and HSE06's are single points on the r²SCAN+rVV10 structures. Energies, gaps and charges are taken on four k-points that include Γ, after a search for lower electronic states, which also tries spin in the main method, and in the others if the gap is narrow. A gap is between the last filled and the first empty level there, a defect's included. The smooth cutoff is centred at 570 eV, or 510 eV in HSE06. The film is a bulk cell with no surfaces, whose plane is held at this strain from the same composition's stress-free wurtzite phase (positive is tensile). Its height is free. The cations are in one fixed quasi-random arrangement. Coordinations are Hoppe's effective ones, with their weighted bond lengths. The layered structure is the wurtzite's own cell, relaxed with each column's mean buckling held at zero, so it needn't be a minimum. Two cells' levels are lined up by the mean electrostatic potential at their N atoms. There is no vibrational, surface or interface energy.", "known_errors": ["The checks against measurements give mean differences, for r²SCAN+rVV10 unless another method is named. Our marks were set beforehand. A value's is in brackets, and changes between compositions or stresses have to be within 50% of their size, with 80% going the right way.", "The lattice constant a, against AlScN and GaScN films: 0.8% off on 13 values (mark 1%); the changes are 31% off; 9 of 9 go the right way. This met our marks.", "The ratio c/a, against AlScN, AlBN, GaScN and ZnMgO films: 0.9% off on 20 values (mark 1.5%); the changes are 33% off; 12 of 12 go the right way. This met our marks.", "The HSE06 gap, against AlScN, AlBN, AlYN and ZnMgO films: 12% off on 13 values (mark 10%); the changes are 39% off; 7 of 8 go the right way. This missed our marks.", "The dopant's share past which rock salt is lower than wurtzite, against where it first appears in films: 33% off on 4 values (mark 25%). This missed our marks. It's 49% against 35 to 40% in AlScN, 37% against 58% in ZnMgO, and 19% against 30% in AlCrN.", "Other dopants weren't checked, nor the effects of vacancies or strain.", "VASP's r²SCAN+rVV10 differs by 1% on 7 energies (of 339 meV per formula unit on average).", "In undoped crystals, on 33 energies (of 350 meV per formula unit on average), the differences from the RPA are 3% for r²SCAN+rVV10, 5% for r²SCAN, 9% for PBEsol, 6% for LDA and 4% for HSE06.", "A doped cell's stress-free phases are searched twice, the second time harder. So a lower form may remain.", "Another quasi-random arrangement of the dopants changed 36 energies between phases by 5% on average, and 27 meV per formula unit at most."], "energy_over_the_wurtzite_phase_meV_per_formula_unit": {"layered hexagonal (held flat)": {"r²SCAN+rVV10": 496.5, "r²SCAN": 488.4, "PBEsol": 476.7, "LDA": 501.8, "HSE06": 494.1, "methods_agree_on_the_sign": "yes"}}, "lowest_of_these": {"r²SCAN+rVV10": "wurtzite", "r²SCAN": "wurtzite", "PBEsol": "wurtzite", "LDA": "wurtzite", "HSE06": "wurtzite"}, "changes": {"from": "GaN with B on 4.17% of the cation sites, as a (0001) film at 0% biaxial strain", "the layered hexagonal (held flat) phase's energy over the wurtzite phase's, in meV per formula unit": {"r²SCAN+rVV10": -42.4, "r²SCAN": -37.7, "PBEsol": -40.4, "LDA": -44.1, "HSE06": -38.5, "methods_agree_on_the_sign": "yes"}, "the wurtzite phase's gap, in eV": {"r²SCAN+rVV10": -0.08, "r²SCAN": -0.09, "PBEsol": -0.07, "LDA": -0.06, "HSE06": -0.09, "methods_agree_on_the_sign": "yes"}, "the wurtzite phase's last filled and first empty levels, in eV": {"HSE06": [0.01, -0.09]}}, "phases": {"wurtzite": {"search": "PET-MAD relaxed 17 starts, of which 17 kept this phase, and r²SCAN+rVV10 refined 1.", "r²SCAN+rVV10": {"a_A": 3.182, "c_A": 5.109, "c_over_a": 1.606, "mean_u": 0.3789, "least_and_most_buckling_of_a_column_A": [0.59, 0.77], "volume_per_cation_site_A3": 22.4, "by_element": {"Ga": {"coordination": 4.0, "bond_A": 1.951, "bader_charge_e": 1.66}, "B": {"coordination": 4.0, "bond_A": 1.665, "bader_charge_e": 2.19}, "N": {"coordination": 3.8, "bond_A": 1.926, "bader_charge_e": -1.68}}, "mean_stress_in_the_plane_GPa": 4.4}, "r²SCAN": {"a_A": 3.189, "c_A": 5.12}, "PBEsol": {"a_A": 3.187, "c_A": 5.12}, "LDA": {"a_A": 3.158, "c_A": 5.075}, "gap_eV": {"r²SCAN+rVV10": 2.39, "r²SCAN": 2.38, "PBEsol": 1.92, "LDA": 2.17, "HSE06": 3.28}}, "layered hexagonal (held flat)": {"r²SCAN+rVV10": {"a_A": 3.182, "c_A": 5.041, "c_over_a": 1.584, "mean_u": 0.5, "least_and_most_buckling_of_a_column_A": [0.0, 0.0], "volume_per_cation_site_A3": 22.11, "by_element": {"Ga": {"coordination": 3.2, "bond_A": 1.869, "bader_charge_e": 1.7}, "B": {"coordination": 3.0, "bond_A": 1.495, "bader_charge_e": 2.28}, "N": {"coordination": 2.9, "bond_A": 1.823, "bader_charge_e": -1.72}}, "mean_stress_in_the_plane_GPa": -10.5}, "r²SCAN": {"a_A": 3.189, "c_A": 5.109}, "PBEsol": {"a_A": 3.187, "c_A": 5.06}, "LDA": {"a_A": 3.158, "c_A": 5.001}, "gap_eV": {"r²SCAN+rVV10": 2.43, "r²SCAN": 2.38, "PBEsol": 1.93, "LDA": 2.22, "HSE06": 3.28}, "last_filled_and_first_empty_levels'_shifts_from_the_wurtzite_phase_eV": {"HSE06": [0.12, 0.12]}}}, "r²SCAN+rVV10_structure_of_the_wurtzite_phase": {"cell_A": [[9.547, 0.0, 0.0], [0.0, 11.024, 0.0], [0.0, 0.0, 10.218]], "fractional_positions": {"Ga": "0.0005 0.9982 0.0003; 0.1683 0.2477 0.0003; 0.9975 0.1661 0.2495; 0.1674 0.4144 0.2506; 0.0044 0.0005 0.4999; 0.1692 0.2423 0.5001; 0.9992 0.1665 0.7510; 0.1669 0.4154 0.7502; 0.0006 0.5003 0.0002; 0.1672 0.7522 0.0001; 0.9958 0.6666 0.2504; 0.1714 0.9188 0.2557; 0.0028 0.5005 0.5006; 0.1720 0.7551 0.5001; 0.9993 0.6680 0.7500; 0.1696 0.9185 0.7429; 0.3345 0.9988 0.9980; 0.4991 0.2498 0.0002; 0.3357 0.1606 0.2551; 0.5015 0.4221 0.2506; 0.4978 0.2440 0.5002; 0.3339 0.1631 0.7436; 0.5015 0.4171 0.7500; 0.3334 0.5001 0.9998; 0.5043 0.7495 0.0051; 0.3385 0.6657 0.2497; 0.5004 0.9142 0.2555; 0.3332 0.4988 0.5010; 0.4977 0.7536 0.4932; 0.3349 0.6673 0.7505; 0.4975 0.9164 0.7424; 0.6652 0.9991 0.9995; 0.8325 0.2517 0.0005; 0.6665 0.1677 0.2500; 0.8307 0.4245 0.2507; 0.6614 0.0012 0.5005; 0.8332 0.2518 0.5003; 0.6668 0.1667 0.7507; 0.8317 0.4189 0.7498; 0.6660 0.5055 0.0060; 0.8286 0.7474 0.0057; 0.8280 0.9114 0.2505; 0.6643 0.5035 0.4933; 0.8306 0.7486 0.4935; 0.6661 0.6672 0.7479; 0.8329 0.9148 0.7497", "B": "0.3341 0.9999 0.5015; 0.6653 0.6680 0.2528", "N": "0.9987 0.9956 0.1920; 0.1690 0.2459 0.1915; 0.9985 0.1665 0.4390; 0.1686 0.4116 0.4407; 0.9990 0.9998 0.6895; 0.1664 0.2486 0.6896; 0.9991 0.1662 0.9415; 0.1668 0.4153 0.9403; 0.0017 0.5001 0.1901; 0.1673 0.7518 0.1916; 0.0036 0.6697 0.4399; 0.1900 0.9287 0.4482; 0.0006 0.5005 0.6907; 0.1675 0.7499 0.6899; 0.9987 0.6683 0.9418; 0.1680 0.9180 0.9344; 0.3369 0.9964 0.1861; 0.4993 0.2525 0.1915; 0.3340 0.1419 0.4479; 0.4980 0.4128 0.4398; 0.3341 0.9996 0.6632; 0.5004 0.2501 0.6897; 0.3342 0.1646 0.9351; 0.5022 0.4176 0.9415; 0.3325 0.4998 0.1892; 0.5227 0.7406 0.1993; 0.3330 0.6652 0.4387; 0.4775 0.9283 0.4473; 0.3335 0.4999 0.6911; 0.5009 0.7492 0.6837; 0.3353 0.6681 0.9420; 0.4992 0.9148 0.9352; 0.6647 0.0000 0.1907; 0.8314 0.2551 0.1904; 0.6674 0.1671 0.4395; 0.8337 0.4194 0.4400; 0.6669 0.0000 0.6899; 0.8332 0.2513 0.6906; 0.6665 0.1664 0.9407; 0.8309 0.4192 0.9413; 0.6654 0.5248 0.1991; 0.8099 0.7379 0.1986; 0.6635 0.6697 0.4140; 0.8324 0.9174 0.4401; 0.6659 0.5019 0.6845; 0.8321 0.7489 0.6847; 0.6659 0.6672 0.9360; 0.8328 0.9142 0.9416"}}, "run_times": ["one phase's search with PET-MAD, and its r²SCAN+rVV10 relaxations in our DFT code (96 atoms): 129 s on 4 vCPUs (AMD EPYC).", "one phase's search with PET-MAD, and its r²SCAN+rVV10 relaxations in our DFT code (96 atoms): 105 s on 8 vCPUs (AMD EPYC).", "one phase's r²SCAN+rVV10 relaxations in our DFT code as a clamped film, with starts and steps from PET-MAD (96 atoms): 107 s on 8 vCPUs (AMD EPYC).", "one route's r²SCAN+rVV10 relaxations and elastic bands in our DFT code, with starts and steps from PET-MAD (96 atoms): 2,329 s on 8 vCPUs (Intel Xeon).", "r²SCAN+rVV10 single points in our DFT code, with a search for lower electronic states and Bader charges (96 atoms): 688 s on 8 vCPUs (Intel Xeon).", "the phases, bands and saddle relaxed again in r²SCAN, in our DFT code, with steps from PET-MAD (96 atoms): 1,185 s on 8 vCPUs (Intel Xeon).", "r²SCAN single points in our DFT code, with a search for lower electronic states (96 atoms): 81 s on 8 vCPUs (AMD EPYC).", "the phases, bands and saddle relaxed again in PBEsol, in our DFT code, with steps from PET-MAD (96 atoms): 945 s on 8 vCPUs (Intel Xeon).", "PBEsol single points in our DFT code, with a search for lower electronic states (96 atoms): 228 s on 8 vCPUs (Intel Xeon).", "the phases, bands and saddle relaxed again in LDA, in our DFT code, with steps from PET-MAD (96 atoms): 331 s on 8 vCPUs (AMD EPYC).", "LDA single points in our DFT code, with a search for lower electronic states (96 atoms): 55 s on 8 vCPUs (AMD EPYC).", "HSE06 single points in our DFT code, with a search for lower electronic states (96 atoms): 28 s on one H100."]}